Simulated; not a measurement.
{"material": "amorphous SiO₂/largely crystalline HfO₂ with an oxide layer of Pm", "family": "dipole layers between amorphous silica and largely crystalline hafnia", "design": {"dopant": "Pm", "codopant": null, "share": 50}, "added_cations_1e14_per_cm2": {"Pm": 7.26}, "method": "Learned potentials made this structure. NEP89 quenched the two films, and PET-MAD relaxed them, and then, with every mass set to 25 u, melted the middle of the stack at 5000 K, held it at 3200 K for 4.5 ps, cooled it to 1400 K in 9 ps and then to 100 K, and relaxed it. r²SCAN in our DFT code at 500 eV (PAW, Γ point, dipole correction) then relaxed it for up to 12 steps, towards 0.12 eV/Å. Atoms tagged 0 stayed where the potentials put them, and those tagged 2 moved as one body. The undoped stacks' and crystalline oxides' values were calculated beforehand in our DFT code, with the same PAW files. A threshold shift is the vacuum step of a blank, which is the same stack with a layer of HfO₂, less this stack's. The learned potential is poor for open 4f shells, so it melted La in place of Pm, and only the DFT relaxation tells the two apart. There Pm is trivalent, with its 4f electrons held in the core, so their levels are left out of the gap.", "check_against_measurements": "This method missed its check: for six elements, differences between mean shifts were 0.32 V off, where 0.25 was allowed and predicting no change gives 0.44. That supports a large change's direction, and not its size. The other quantities are unchecked. No measured shift was compared for Pm.", "limits": "There is no silicon channel, gate metal or fixed charge, and the layer was put at the interface by hand. The potentials have no explicit long-range electrostatics. PET-MAD's energies favour large dipoles more than r²SCAN's do, so it probably exaggerates differences between layers. The slab's free faces can set its gap. The melt's height is fixed by an assumed volume for each oxide, which the added thickness mostly repeats.", "note": "This is one small glass. Its step scatters from glass to glass by 0.6 to 1.2 V, depending on the layer, so only the mean of many is a prediction. A state's shares are as our DFT code divides it among the atoms, and another division would give other shares.", "caution": "Some of these results are doubtful; see the notes after them.", "zero_of_the_shifts": "The blank only adds HfO₂ to HfO₂, which should shift nothing, yet its vacuum step lies 0.26 ± 0.05 V from that of the stack with no layer, for an unknown cause. So the zero of these shifts is unsure by about that much, and those from the blank were mostly more negative than the measured ones.", "threshold_shift_of_all_cells_V": {"mean": -0.532, "standard_error": 0.08, "cells": 127, "mean_from_the_stack_with_no_layer": -0.267}, "r2SCAN": {"vacuum_step_hafnia_less_silica_eV": -1.72, "slab_gap_eV": 4.018, "highest_filled_state_shares": {"Si": 0.01, "O": 0.95, "Hf": 0.02, "Pm": 0.02}, "lowest_empty_state_shares": {"Si": 0.0, "O": 0.39, "Hf": 0.6, "Pm": 0.0}, "threshold_shift_V": 0.115, "largest_force_left_eV_per_angstrom": 0.285, "dopants": {"Pm": {"effective_coordination_number": 5.29, "oxygen_bond_angstrom": 2.363, "share_of_its_oxygens_on_Si": 0.41, "share_of_its_oxygens_on_Hf": 0.68}}, "Si_O_Si_bridges": 42, "oxygens_on_one_Si": 12, "O_O_bonds": 0}, "structure_from_the_learned_potentials": {"cell_angstrom": [10.5, 10.5, 30.0], "elements": "Si Si O O Si O O Si O Si Si Si O O O O Si Si O O O O Si O O O O O Si O Si O O O O O Si O Si O Si O O O O O O O O O Si O Si Si Si Si O Si O O O O O Si Si O O O O O O Si O Hf O Hf O O O O O O O O O Hf O Hf Hf O O O O O O Hf Hf O Hf Hf O O O O O O Hf Hf O Hf Hf Hf O O Hf O Hf O O Hf O Hf O O Hf Hf O Hf O O O O O O Hf O O O O Hf O Hf O O O Pm O Pm Pm Pm O O Pm Pm O O O O O O O O Pm Pm", "tags": "01100001000110100010110101011010010101101011100000010111000111101101010122212111112121121221121211112112222111212221222222221211222111221122111111111111111111111111", "positions_angstrom": [[4.136, 7.156, 6.638], [7.524, 9.966, 12.692], [5.898, 2.649, 13.297], [8.192, 3.64, 8.956], [0.783, 10.255, 6.29], [3.46, 0.611, 9.322], [5.888, 6.121, 8.856], [3.896, 5.669, 12.805], [10.328, 5.417, 8.234], [1.398, 2.364, 6.783], [1.23, 7.497, 6.209], [5.65, 7.895, 14.404], [8.626, 9.291, 11.734], [1.045, 3.868, 6.359], [2.678, 3.192, 10.739], [9.166, 0.664, 9.155], [3.33, 0.616, 7.714], [4.938, 7.411, 9.253], [5.093, 6.539, 13.595], [4.761, 0.127, 7.175], [8.238, 4.755, 13.795], [6.657, 7.306, 15.522], [5.347, 4.935, 7.834], [2.92, 0.499, 12.066], [4.253, 4.158, 8.743], [6.552, 8.877, 13.418], [7.31, 9.97, 7.391], [1.528, 6.501, 10.055], [9.731, 8.076, 11.539], [4.71, 5.647, 6.518], [8.753, 3.487, 10.458], [0.608, 2.029, 8.164], [0.932, 1.259, 5.654], [1.01, 0.51, 10.337], [3.703, 7.352, 8.196], [4.487, 4.901, 11.478], [5.804, 9.42, 7.459], [7.768, 2.642, 11.388], [9.292, 5.322, 12.701], [8.168, 1.87, 7.009], [0.022, 1.458, 9.54], [9.794, 10.191, 6.886], [8.18, 0.394, 13.905], [6.457, 0.488, 11.981], [2.722, 6.823, 12.466], [0.265, 6.257, 5.765], [1.03, 7.616, 7.838], [5.348, 8.243, 6.391], [2.071, 10.156, 7.308], [5.714, 8.797, 8.963], [7.937, 3.423, 7.382], [10.174, 2.697, 10.516], [8.584, 0.428, 7.633], [2.56, 0.069, 10.558], [4.133, 3.722, 10.358], [2.572, 7.412, 10.899], [6.418, 3.913, 7.206], [10.377, 4.962, 6.672], [2.784, 7.264, 5.781], [4.227, 7.234, 10.655], [9.675, 7.556, 9.947], [10.467, 9.777, 14.242], [0.72, 8.43, 11.969], [0.256, 6.779, 9.003], [6.309, 2.141, 11.823], [9.226, 6.938, 12.61], [2.973, 2.084, 7.085], [9.02, 4.902, 11.156], [0.846, 8.879, 5.438], [10.383, 2.054, 14.249], [8.918, 4.305, 6.428], [9.693, 0.636, 14.591], [3.455, 0.32, 24.497], [10.075, 7.317, 23.034], [5.941, 2.068, 22.734], [0.367, 3.975, 18.787], [5.938, 5.567, 22.741], [7.245, 4.108, 20.441], [6.631, 0.374, 17.02], [0.668, 3.663, 16.766], [2.233, 8.508, 18.938], [0.172, 4.646, 13.313], [0.69, 9.066, 22.742], [9.763, 5.986, 15.802], [0.687, 5.568, 22.747], [3.104, 8.67, 17.104], [5.08, 2.688, 16.01], [2.162, 2.068, 24.126], [8.184, 1.678, 17.14], [8.703, 3.816, 24.502], [8.664, 2.073, 22.538], [4.422, 8.909, 14.876], [4.695, 0.366, 20.81], [3.417, 2.075, 22.542], [7.447, 7.318, 19.953], [10.074, 3.818, 23.031], [3.259, 1.923, 20.431], [9.43, 5.338, 18.691], [9.873, 4.146, 15.189], [5.832, 0.431, 18.901], [5.94, 9.067, 22.738], [2.183, 0.201, 20.545], [1.842, 2.455, 19.131], [3.415, 9.066, 22.545], [3.453, 3.817, 24.5], [8.661, 5.566, 22.546], [2.161, 5.566, 24.13], [3.504, 9.14, 20.352], [7.352, 10.499, 20.103], [3.392, 5.576, 20.428], [2.16, 9.066, 24.129], [8.575, 2.043, 20.421], [8.703, 0.32, 24.492], [8.702, 7.317, 24.504], [7.41, 9.066, 24.126], [9.846, 7.304, 20.96], [10.078, 0.318, 23.025], [6.262, 3.816, 24.552], [3.412, 5.566, 22.544], [7.412, 2.068, 24.122], [3.452, 7.316, 24.499], [4.828, 0.318, 23.028], [6.264, 0.319, 24.552], [1.012, 3.816, 24.558], [5.85, 3.833, 19.033], [7.41, 5.566, 24.129], [4.714, 5.481, 19.02], [8.596, 5.697, 20.405], [1.015, 0.318, 24.552], [1.012, 7.319, 24.562], [6.262, 7.318, 24.554], [9.784, 0.375, 20.84], [4.153, 7.072, 16.913], [3.382, 4.516, 13.802], [4.824, 3.817, 23.026], [8.664, 9.064, 22.544], [4.303, 3.761, 20.874], [6.575, 4.736, 17.454], [0.69, 2.069, 22.738], [4.824, 7.315, 23.028], [9.869, 3.682, 20.797], [8.689, 8.917, 20.32], [4.255, 7.35, 20.921], [4.568, 2.111, 18.826], [4.804, 9.204, 18.692], [2.891, 2.434, 16.658], [7.138, 2.153, 18.874], [5.24, 0.854, 14.683], [2.107, 9.266, 13.654], [6.196, 4.461, 15.04], [1.543, 8.382, 15.937], [8.222, 3.106, 15.856], [6.112, 7.058, 17.842], [0.759, 0.136, 18.722], [1.731, 5.2, 19.535], [2.604, 8.968, 10.472], [5.279, 2.57, 10.657], [2.98, 1.331, 14.612], [2.751, 0.237, 17.298], [9.506, 0.47, 16.24], [9.493, 9.03, 18.511], [9.623, 2.08, 18.632], [9.783, 8.104, 16.115], [1.962, 2.745, 12.828]]}, "structure_after_r2SCAN": {"cell_angstrom": [10.5, 10.5, 30.0], "elements": "Si Si O O Si O O Si O Si Si Si O O O O Si Si O O O O Si O O O O O Si O Si O O O O O Si O Si O Si O O O O O O O O O Si O Si Si Si Si O Si O O O O O Si Si O O O O O O Si O Hf O Hf O O O O O O O O O Hf O Hf Hf O O O O O O Hf Hf O Hf Hf O O O O O O Hf Hf O Hf Hf Hf O O Hf O Hf O O Hf O Hf O O Hf Hf O Hf O O O O O O Hf O O O O Hf O Hf O O O Pm O Pm Pm Pm O O Pm Pm O O O O O O O O Pm Pm", "tags": "01100001000110100010110101011010010101101011100000010111000111101101010122212111112121121221121211112112222111212221222222221211222111221122111111111111111111111111", "positions_angstrom": [[4.136, 7.156, 6.638], [7.131, 9.84, 12.382], [5.629, 2.343, 13.097], [8.192, 3.64, 8.956], [0.783, 10.255, 6.29], [3.46, 0.611, 9.322], [5.888, 6.121, 8.856], [3.688, 5.663, 12.708], [10.328, 5.417, 8.234], [1.398, 2.364, 6.783], [1.23, 7.497, 6.209], [5.274, 7.93, 14.257], [8.252, 9.099, 11.492], [1.045, 3.868, 6.359], [2.586, 3.198, 10.721], [9.166, 0.664, 9.155], [3.33, 0.616, 7.714], [4.938, 7.411, 9.253], [4.893, 6.436, 13.578], [4.761, 0.127, 7.175], [7.803, 4.675, 13.569], [6.321, 7.654, 15.466], [5.347, 4.935, 7.834], [3.054, 0.428, 12.105], [4.253, 4.158, 8.743], [6.083, 8.832, 13.117], [7.31, 9.97, 7.391], [1.53, 6.485, 10.013], [9.444, 7.977, 11.413], [4.71, 5.647, 6.518], [8.638, 3.442, 10.467], [0.608, 2.029, 8.164], [0.932, 1.259, 5.654], [1.053, 0.657, 10.455], [3.703, 7.352, 8.196], [4.389, 4.942, 11.408], [5.804, 9.42, 7.459], [7.653, 2.532, 11.343], [8.97, 5.29, 12.639], [8.168, 1.87, 7.009], [0.016, 1.483, 9.554], [9.794, 10.191, 6.886], [7.754, 0.301, 13.564], [6.22, 0.349, 11.499], [2.58, 6.865, 12.384], [0.265, 6.257, 5.765], [1.03, 7.616, 7.838], [5.348, 8.243, 6.391], [2.071, 10.156, 7.308], [5.714, 8.797, 8.963], [7.937, 3.423, 7.382], [10.105, 2.712, 10.543], [8.584, 0.428, 7.633], [2.602, 0.112, 10.596], [4.034, 3.73, 10.324], [2.554, 7.434, 10.819], [6.418, 3.913, 7.206], [10.377, 4.962, 6.672], [2.784, 7.264, 5.781], [4.204, 7.321, 10.654], [9.53, 7.426, 9.847], [10.062, 9.75, 13.749], [0.435, 8.34, 11.771], [0.256, 6.779, 9.003], [6.16, 1.981, 11.611], [8.956, 6.915, 12.599], [2.973, 2.084, 7.085], [8.8, 4.902, 11.087], [0.846, 8.879, 5.438], [9.916, 2.0, 13.944], [8.918, 4.305, 6.428], [9.276, 0.549, 14.197], [2.655, -0.222, 23.929], [9.275, 6.776, 22.466], [5.141, 1.526, 22.165], [-0.355, 3.504, 18.45], [5.139, 5.025, 22.173], [6.127, 4.14, 19.522], [5.904, 0.1, 16.437], [0.18, 3.367, 16.468], [1.553, 8.109, 18.321], [-0.182, 4.554, 13.24], [-0.11, 8.524, 22.173], [9.276, 5.81, 15.545], [-0.112, 5.026, 22.179], [2.479, 8.35, 16.533], [4.576, 2.592, 15.893], [1.362, 1.527, 23.557], [7.555, 1.255, 16.634], [7.904, 3.275, 23.934], [7.864, 1.531, 21.97], [3.932, 8.889, 14.551], [4.007, -0.156, 20.256], [2.617, 1.533, 21.973], [6.768, 6.976, 19.264], [9.275, 3.276, 22.462], [2.592, 1.421, 19.895], [8.667, 4.748, 18.158], [9.342, 3.953, 15.037], [5.149, 0.025, 18.331], [5.14, 8.525, 22.17], [1.493, -0.309, 19.977], [1.134, 1.976, 18.664], [2.616, 8.524, 21.977], [2.653, 3.275, 23.932], [7.862, 5.025, 21.977], [1.361, 5.024, 23.562], [2.798, 8.636, 19.779], [6.721, 10.046, 19.48], [2.731, 4.994, 19.818], [1.361, 8.524, 23.561], [7.907, 1.347, 19.863], [7.904, -0.222, 23.924], [7.902, 6.776, 23.936], [6.61, 8.524, 23.558], [9.1, 6.806, 20.389], [9.278, -0.224, 22.457], [5.462, 3.274, 23.983], [2.612, 5.025, 21.976], [6.612, 1.527, 23.554], [2.652, 6.775, 23.93], [4.028, -0.224, 22.459], [5.465, -0.222, 23.983], [0.212, 3.274, 23.989], [5.159, 3.436, 17.894], [6.61, 5.024, 23.56], [3.7, 4.757, 18.118], [7.742, 5.209, 19.801], [0.215, -0.223, 23.984], [0.212, 6.778, 23.993], [5.462, 6.776, 23.986], [9.135, -0.201, 20.279], [3.536, 6.793, 16.191], [3.123, 4.442, 13.59], [4.024, 3.275, 22.458], [7.864, 8.522, 21.975], [3.499, 3.23, 20.382], [6.016, 4.72, 16.69], [-0.11, 1.528, 22.17], [4.025, 6.774, 22.46], [8.96, 3.17, 20.281], [8.101, 8.406, 19.674], [3.56, 6.8, 20.273], [3.85, 1.613, 18.276], [4.121, 8.797, 18.116], [2.271, 2.201, 16.46], [6.478, 1.787, 18.38], [4.488, 0.77, 14.286], [1.653, 9.191, 13.377], [5.729, 4.199, 14.541], [0.919, 8.135, 15.365], [7.671, 2.847, 15.577], [5.331, 6.715, 17.4], [0.155, -0.276, 18.137], [0.924, 4.745, 19.266], [2.448, 9.005, 10.516], [5.194, 2.592, 10.496], [2.368, 1.504, 14.332], [2.043, -0.067, 16.725], [9.048, 0.21, 15.817], [8.923, 8.642, 17.867], [8.991, 1.533, 18.148], [9.13, 7.933, 15.543], [1.54, 2.874, 12.676]]}, "notes_on_the_results": {"known_limit": "Where our DFT code holds a lanthanide's 4f shell in the core, it uses pslibrary's PAW files with an added f projector. That projector was set by agreement with VASP, so a repeat in VASP isn't wholly independent. "}, "run_times": ["melt and quench of 2 cells with the learned potential PET-MAD, 64 runs (164 atoms): 2,072 to 5,028 s each on 4 vCPUs (AMD EPYC, Intel Xeon).", "r²SCAN relaxation in our DFT code, 128 runs (164 atoms): 156 to 1,005 s each on 16 vCPUs (AMD EPYC, Intel Xeon).", "HSE06 single point in our DFT code, 4 runs (164 atoms): 430 to 716 s each on 16 vCPUs (AMD EPYC, Intel Xeon)."]}